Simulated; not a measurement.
{"material": "amorphous Si₇₁Na₁₉Al₁₀ oxide", "nominal_atomic_percent": {"Al": 3.75, "Na": 7.13, "O": 62.48, "Si": 26.64}, "how_its_cells_were_made": "The learned potential PET-MAD-S 1.6 cooled 6 melts of about 100 atoms (starting temperature 4000 to 4500 K) at 88 to 99 K/ps, with its pressure corrected to DFT's, to 45% of their starting temperature, and then to 300 K in a few ps. VASP, in r²SCAN+rVV10 without spin, then relaxed each glass's atoms and volume at 0 K. Springs kept the hot anions from pairing. So fast a quench leaves more disorder than a real glass has, and the composition may really crystallise or unmix.", "cell": "Number 4 of 6. One cell's values scatter about the glass's.", "atoms_in_the_cell": {"Al": 4, "Na": 8, "O": 64, "Si": 27}, "structure": {"method": "A learned potential's quench, last relaxed in r²SCAN+rVV10 by our DFT code.", "cubic_cell_side_angstrom": 12.047, "positions_angstrom": {"Al": [[9.3, 11.8, 7.22], [10.53, 6.29, 8.64], [3.61, 3.56, 5.48], [2.03, 1.89, 0.13]], "Na": [[11.52, 0.33, 0.32], [9.62, 9.73, 4.03], [0.18, 3.44, 6.84], [8.49, 6.87, 2.12], [4.58, 1.05, 3.52], [8.08, 7.5, 6.49], [7.03, 11.42, 1.79], [7.33, 3.01, 3.1]], "O": [[8.1, 7.88, 4.25], [10.4, 7.04, 10.22], [2.68, 6.74, 0.48], [9.05, 8.38, 0.08], [2.37, 2.79, 10.75], [10.23, 1.17, 7.66], [7.89, 1.17, 10.65], [3.71, 3.25, 3.78], [3.57, 6.84, 3.02], [4.94, 7.28, 7.32], [9.02, 2.66, 0.4], [10.82, 4.12, 1.78], [3.13, 9.48, 3.62], [4.0, 5.16, 5.96], [5.54, 11.61, 5.23], [2.12, 2.63, 6.03], [10.15, 7.68, 7.6], [3.15, 7.6, 5.45], [0.42, 7.74, 11.64], [7.62, 3.85, 10.46], [11.67, 9.16, 9.3], [8.19, 11.8, 5.9], [6.2, 10.85, 10.1], [3.81, 4.64, 1.58], [9.6, 10.33, 1.92], [11.12, 9.98, 11.77], [10.14, 10.3, 7.39], [3.06, 2.14, 1.5], [2.3, 10.52, 1.35], [5.31, 6.65, 0.99], [5.94, 8.84, 11.58], [4.73, 11.31, 2.32], [3.93, 10.71, 11.32], [7.3, 10.31, 3.93], [0.26, 2.0, 9.13], [1.75, 0.27, 11.65], [1.4, 3.99, 2.48], [9.22, 5.17, 8.85], [1.75, 6.09, 10.13], [3.26, 0.09, 6.4], [4.49, 8.98, 9.36], [4.25, 8.89, 1.44], [5.43, 8.32, 4.26], [7.13, 0.9, 3.64], [8.18, 11.53, 8.74], [9.9, 2.68, 9.92], [2.44, 6.44, 7.67], [4.53, 2.38, 6.43], [6.83, 8.59, 2.03], [8.67, 10.92, 11.58], [10.35, 0.2, 10.07], [2.74, 1.56, 8.43], [9.48, 5.06, 11.69], [8.29, 4.67, 2.05], [0.6, 5.14, 0.24], [7.83, 6.69, 10.48], [9.02, 9.06, 9.53], [1.55, 9.89, 10.85], [4.28, 9.8, 6.81], [5.62, 11.84, 7.77], [12.02, 5.59, 8.15], [1.87, 3.99, 8.49], [0.42, 2.46, 0.6], [6.6, 9.4, 7.88]], "Si": [[3.63, 6.56, 6.58], [1.51, 5.56, 8.64], [3.81, 8.07, 4.06], [2.38, 10.87, 11.81], [5.06, 9.82, 10.63], [9.37, 4.17, 1.03], [10.29, 9.07, 8.42], [10.76, 1.54, 9.15], [6.89, 8.75, 3.69], [5.03, 8.8, 7.84], [4.65, 11.35, 6.52], [1.83, 2.57, 9.29], [2.98, 3.49, 2.37], [1.35, 6.42, 11.66], [8.58, 2.61, 10.88], [8.55, 5.21, 10.32], [8.76, 11.89, 10.32], [3.64, 10.19, 2.23], [7.09, 11.77, 4.69], [5.63, 8.24, 0.99], [3.15, 1.66, 6.87], [0.3, 3.92, 1.27], [9.64, 9.88, 0.42], [3.81, 6.24, 1.52], [0.13, 9.12, 10.85], [9.03, 7.8, 10.6], [6.64, 10.9, 8.57]]}}, "density": {"method": "The volume that VASP's r²SCAN+rVV10 gave after the learned potential's quench.", "known_error": "It was 4% from the measured density (root mean square) in 45 oxide glasses and dense films.", "caution": "Some of these results are doubtful; see the notes after them.", "g_per_cm3": 1.97, "notes_on_the_results": {"caution": ["In this cell, 14% of the volume lies over 2.2 Å from any atom, where another cell of this glass has 2%. Such holes can put the density, the conductivity and the dielectric constants far under a dense film's."]}}, "thermal_conductivity": {"method": "Calculated by the harmonic theory of Allen and Feldman, in r²SCAN+rVV10 without spin, by our plane-wave PAW DFT code. That relaxed the cell's atoms again at its volume, to 0.003 eV/Å, and found its force constants by perturbation theory, at 500 eV and Γ. They were interpolated to 4×4×4 wavevectors, with the long-ranged forces of the Born charges. A mode's diffusivity sums its couplings to the others by the heat flux, and we gave that sum's delta function a Gaussian's standard deviation of 1.4 meV, which is four spacings of the lower half of the modes. The modes have Bose–Einstein statistics, and the structure is frozen at every temperature. Anharmonicity, the long free paths of sound waves, any electrons' heat and a film's interfaces are left out.", "known_error": "It usually reads low, and it failed its check on films. For about 55 bulk oxide glasses at room temperature, it gave a median 0.8 of the measured value, and 0.65 to 1.1 for eight in ten. About a quarter of those were measured as diffusivities, which we multiplied by our own heat capacities. For 19 oxide and nitride films the median was 0.8 too, but that range was 0.5 to 1.6, and it predicted the changes between one laboratory's films no better than assuming none. In–Zn and In–Ga–Zn oxides read 0.45 to 0.75, and no oxide of Hf or Zr could be checked. Other temperatures are nearly unchecked, and the cold values can be much lower still, as Si₃N₄'s was at 100 K.", "at_300_k_w_per_m_k": 0.625, "along_x_y_and_z_at_300_k_w_per_m_k": [0.451, 0.784, 0.641], "by_temperature_w_per_m_k": {"100 K": 0.331, "150 K": 0.446, "200 K": 0.525, "250 K": 0.582, "300 K": 0.625, "400 K": 0.686, "500 K": 0.724, "600 K": 0.75}}, "dielectric_response": {"method": "Perturbation theory in r²SCAN+rVV10 by our DFT code, on a shifted 2×2×2 mesh, with the ions' part from the harmonic modes at Γ. One soft mode can dominate that part in a cell.", "known_error": "These weren't themselves checked against measurements. In 356 oxide cells both constants were a median 2% above those of a method in VASP, whose static constant erred by about 25% against measured oxides. That one was 1.6 to 1.8 times too high for five of nine films with much La or Zr, and only 0.4 to 0.6 of the four highest measured constants, those of Nb₂O₅, SrTa₂O₆, LaLuO₃ and a bismuth borate.", "electronic_dielectric_constant": 1.98, "static_dielectric_constant": 4.4, "mean_born_charges_e": {"Al": 2.43, "Na": 1.06, "O": -1.54, "Si": 2.98}}, "run_times": ["r²SCAN+rVV10 relaxation, perturbation theory with a field and Allen–Feldman sums in our DFT code (103 atoms): 1,010 s on 16 vCPUs (AMD EPYC)."]}